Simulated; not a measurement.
{"formula": "Zr4C2SbSe", "space_group": "P-6m2", "property": "Mössbauer parameters", "of": {"nucleus": "121Sb"}, "method": {"name": "r²SCAN", "program": "dft", "known_error": "In our tests its isomer shifts missed 16 measured ones by 0.5 mm/s on average, and its quadrupole couplings missed 83 measured ones of various elements, three of them Sb's, by 10% in the median."}, "notes": ["The parameters are for atoms at rest. Velocities are for the γ ray of 37.13 keV. The coupling is eQVzz, for the ground level's tabulated quadrupole moment Q of −543 mb (Stone, IAEA, INDC(NDS)-0833, 2021).", "The isomer shift is against InSb, from the density at the nucleus by a straight line that is fitted to the measured shifts of 16 sites. In our tests that line put InSb itself at +0.47 mm/s, and not at zero. How well it ranks similar crystals hasn't been tested.", "Spin–orbit coupling is left out, which can move the gradients at and beside Sb. In our tests it moved some heavy elements' by next to nothing, and Bi's in Bi₂Se₃ by over half."], "structure": {"cell": {"a": 3.471, "c": 13.253}, "sites": [["Zr", "2g", 0, 0, 0.353], ["Zr", "2h", "1/3", "2/3", 0.1702], ["C", "2i", "2/3", "1/3", 0.2622], ["Sb", "1a", 0, 0, 0], ["Se", "1d", "1/3", "2/3", 0.5]], "relaxed_in": "r²SCAN", "starting_structure": "a calculated one from the Open Quantum Materials Database"}, "values": {"sites": {"Sb": {"isomer_shift_mm_per_s": 0.31, "quadrupole_coupling_mm_per_s": 8.56, "Vzz_1e21_V_per_m2": -19.5, "asymmetry": 0, "Vzz_axis": "along c"}}}, "ground_state": {"method": "r²SCAN", "program": "dft", "energy_above_hull_meV_per_atom": 8, "magnetic_order": "none"}, "notes_on_the_results": {"notes": ["By Löwdin's projections, Sb's valence shell holds 1.59 s and 3.63 p electrons, of which the p orbital along the axis of Vzz holds 1.34 electrons, and the two across it 1.14 each on average. These counts move charge from anions to cations, so they compare only between sites with like neighbours, and to about 0.03 electron. In our tests an imbalance of under 0.2 electron followed the gradient poorly. In a few test crystals an s electron was worth about −19 mm/s of shift, and a p electron +1."]}, "run_times": {"this_property": ["r²SCAN single point with electric field gradients (8 atoms, 4,032 k-points): 17 s on 16 vCPUs (AMD EPYC).", "r²SCAN single point with electric field gradients (8 atoms, 1,620 k-points): 34 s on 4 vCPUs (AMD EPYC).", "r²SCAN single point (8 atoms, 784 k-points): 22 s on 4 vCPUs (AMD EPYC).", "Together these used 8.3 vCPU-minutes."]}}